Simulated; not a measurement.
{"step": "Nb(CH3NCH2)(N(CH3)2)4* → Nb(N(CH3)2)4* + CH3NCH2*", "face": "NbSi₂(10-12)", "about": "Part of a network of reactions for the thermal atomic layer deposition of NbSi2 on itself. The slab was cut from the crystal at rev-vdW-DF2's lattice (a = 4.810, c = 6.607 Å), and is 7.6 Å thick, with its lowest 52% of atoms held and Si outermost. In rev-vdW-DF2 it had the lowest surface energy, by only 1 to 3%, of 24 endings of 6 low-index faces that aren't polar, each in its smallest cell, at chemical potentials midway between those of the film's equilibria with its two neighbouring solids. In rev-vdW-DF2's tests of this slab with Cl, CO and an adatom, a finer k-mesh than the energies' moved an energy of adsorption by up to 0.006 eV (0.5%), a wider cell (where the site was the same) by 0.01 eV (1.0%), and more held layers by 0.03 eV (2.5%), where the percentages are of those energies' mean size.", "method": "Plane-wave PAW DFT in our DFT code. rev-vdW-DF2 made the structures and vibrations, from starts that learned potentials proposed, and r²SCAN+rVV10, optB88-vdW and RPBE are single points on those structures. optB88-vdW is close kin to rev-vdW-DF2, so their agreement shows little, and RPBE has no dispersion, so it binds large fragments too weakly. A star marks what is adsorbed. Each fragment is alone in its cell on a clean face, where a film that grows is crowded and rough. Energies are electronic, with no zero-point energy unless they say so. The slab is Nb36Si80, with its lowest 60 atoms held, in a cell of 2.05 nm² by 27.5 Å, with a dipole correction. Its k-mesh is 2×2 shifted for structures and 2×2 shifted for energies, which are extrapolated from a Gaussian smearing of 0.2 eV. Each energy had a search for lower electronic states. rev-vdW-DF2's also tested for a magnet, and the other methods have spin only where it found one. Wavenumbers are with the slab held still, so by the reduced mass the stretch of a bond to one of its atoms is too low, by up to about half where that atom is much the lighter. Reactants and products are each at their lowest found, and apart, from runs that aren't among those timed here. Atoms count as bonded within 1.22 times the sum of their covalent radii plus 0.1 Å, and hollows of different stacking aren't told apart.", "search": "The learned potential PET-MAD began 18 scans and 40 guesses with the bonds half made, and refined the lowest, which it also tried at 24 other places. Another learned potential climbed from 32 copies of the lowest tops. A second search began from a low pose of Nb(CH3NCH2)(N(CH3)2)4* that DFT had relaxed. DFT tried 1 of the lowest paths, and a lower one may exist. Moves between sites and conformers are taken to be faster than the step. One calculator jumped between all these structures, which is the likely cause of any warning on its trajectory's energy.", "known_errors": ["Against 15 barriers of small molecules on Ru, Rh, Ir and NiAl, derived from measurements (three are those of functionals that match molecular beams, one of them RPBE), the mean absolute error was 0.41 eV (46% of the mean size) in rev-vdW-DF2, 0.50 (55%) in r²SCAN+rVV10, 0.35 (39%) in optB88-vdW and 0.16 (18%) in RPBE. On average rev-vdW-DF2 put the 7 from the gas 0.56 eV (77%) too low, the 5 splittings on the surface 0.29 eV (31%) too low and the 3 recombinations 0.28 eV (22%) too high. In rev-vdW-DF2, 29 differences between them of over 0.2 eV (0.87 on average) were 58% off, and 86% had the right sign. So rev-vdW-DF2 missed our pass mark (0.2 eV and 25%, with differences under 50% off and 85% right in sign). RPBE met it. Trends between faces are barely tested. No measured case had a halogen, a precursor or a large ligand, or was on Mo or a silicide.", "In all 26 whole reactions that were checked against tabulated enthalpies (of metal halides, carbonyls and RuO₄), all four methods put the way from the gaseous precursor to the film too far uphill, by a mean 1.6 to 1.9 eV a molecule (47% to 57% of the mean size). Their spread doesn't show this error, and how it's shared among the steps is unknown.", "A random 162 steps were searched again on PET-MAD alone, about three times as hard and from another seed. In rev-vdW-DF2 its top was over 0.1 eV lower (about 14% of a typical barrier) in 24, and that much higher in 11. Only 10 of the lower ones were converged saddles that lead to the products, and those were at most 0.5 eV lower.", "As a test of the program alone, VASP made r²SCAN+rVV10 single points on the same structures for 1099 steps of smaller fragments without spin. Its barriers differed from our DFT code's by a mean 0.004 eV (0.6% of their mean size), and by at most 0.03."], "outcome": "The top is a saddle that was converged on DFT's forces, with a negative curvature along its mode. DFT relaxations from its two sides gave the structures before and after it. Those could stop at 0.05 eV/Å, so either may be a shelf and no true minimum.", "top_above_the_reactants_eV": {"rev-vdW-DF2": 0.74, "r²SCAN+rVV10": 0.64, "optB88-vdW": 0.76, "RPBE": 0.85, "range": "0.21 eV, 28% of their mean size (0.12 eV without RPBE)"}, "reaction_energy_eV": {"rev-vdW-DF2": -1.29, "r²SCAN+rVV10": -1.33, "optB88-vdW": -1.24, "RPBE": -1.2, "range": "0.13 eV, 10% of their mean size (0.09 eV without RPBE)", "signs": "agree"}, "rates": {"about": "By transition-state theory, at kT/h over the highest in free energy of the top and the two sides, with no tunnelling, diffusion or count of equivalent paths. Where two fragments meet, a constant is per site, and is to be multiplied by both coverages. The adsorbate's atoms vibrate harmonically on a rigid slab, with imaginary modes and those under 50 cm⁻¹ raised to that, which understates the entropy of what is loosely bound.", "°C": [200, 300, 400], "forward": {"rev-vdW-DF2_zero_point_change_to_the_top_eV": -0.05, "rev-vdW-DF2_prefactor_over_the_top_at_300_°C_per_s": "4.9e+12", "log10_rate_constant_per_s": {"rev-vdW-DF2": [5.3, 6.7, 7.6], "r²SCAN+rVV10": [6.3, 7.5, 8.3], "optB88-vdW": [5.1, 6.5, 7.5], "RPBE": [4.1, 5.7, 6.8], "range": [2.2, 1.8, 1.5], "range_without_RPBE": [1.2, 1.0, 0.8]}}, "backward": {"rev-vdW-DF2_zero_point_change_to_the_top_eV": -0.05, "rev-vdW-DF2_prefactor_over_the_top_at_300_°C_per_s": "1.0e+13", "log10_rate_constant_per_s": {"rev-vdW-DF2": [-8.1, -4.4, -1.7], "r²SCAN+rVV10": [-7.5, -3.9, -1.3], "optB88-vdW": [-7.8, -4.1, -1.5], "RPBE": [-8.3, -4.5, -1.9], "range": [0.8, 0.6, 0.6], "range_without_RPBE": [0.6, 0.5, 0.4]}}}, "in_rev-vdW-DF2": {"apart": {"Nb(CH3NCH2)(N(CH3)2)4*": "Nb to 1 Si; C to 1 Si; N to 1 Nb; N to 1 Si", "Nb(N(CH3)2)4*": "Nb to 1 Nb and 2 Si; N to 1 Si (×2)", "CH3NCH2*": "C to 1 Si; N to 1 Nb and 1 Si"}, "along_the_path": {"before": {"eV_against_the_top_on_the_structures_mesh": -0.35, "parting_Nb1–C2_Å": 2.24, "bonded": "Nb to 2 Si; N to 1 Nb and 1 Si; N to 1 Si (×2)"}, "top": {"eV_against_the_top_on_the_structures_mesh": 0.0, "parting_Nb1–C2_Å": 2.7, "bonded": "Nb to 2 Si; C to 1 Si; N to 1 Nb and 1 Si; N to 1 Si (×2)"}, "after": {"eV_against_the_top_on_the_structures_mesh": -0.18, "parting_Nb1–C2_Å": 3.25, "bonded": "Nb to 1 Si; C to 1 Si; N to 1 Nb and 1 Si; N to 1 Si (×2)"}}, "at_the_top": {"bonds_to_the_slab_Å": {"Nb1–Si(s)": [3.07, 3.3], "C2–Si(s)": [2.21], "N5–Si(s)": [1.82], "N5–Nb(s)": [2.41], "N23–Si(s)": [1.92], "N41–Si(s)": [1.91]}, "own_bonds_Å": {"Nb1–C2": 2.7, "Nb1–H3": 2.26, "C2–N5": 1.46, "N5–C6": 1.47, "Nb1–N14": 2.02, "C10–N14": 1.46, "N14–C15": 1.46, "Nb1–N23": 2.4, "C19–N23": 1.49, "N23–C24": 1.49, "Nb1–N32": 1.99, "C28–N32": 1.46, "N32–C33": 1.46, "Nb1–N41": 2.32, "C37–N41": 1.49, "N41–C42": 1.49}, "bader_charge_e": -1.35, "bader_charges_e": {"Nb1": 1.93, "C2": -0.11, "N5": -1.39, "C6": 0.32, "C10": 0.32, "N14": -1.06, "C15": 0.34, "C19": 0.28, "N23": -1.33, "C24": 0.28, "C28": 0.33, "N32": -1.07, "C33": 0.3, "C37": 0.28, "N41": -1.34, "C42": 0.28}, "work_function_eV": {"clean": 4.98, "with_it": 3.46}, "d_band_centre_of_the_bonded_atoms_when_clean_eV": 0.64, "moment_of_the_cell_μB": 0.92, "largest_move_of_a_slab_atom_Å": 0.25, "wavenumbers_cm-1": "431i 57 65 78 82 88 101 109 120 125 136 144 167 178 190 198 213 222 227 231 236 242 249 251 255 257 262 266 270 277 284 299 305 316 329 344 370 379 401 406 431 456 470 474 475 539 547 571 694 866 867 890 921 937 994 998 1009 1011 1036 1041 1047 1068 1072 1086 1088 1098 1103 1105 1109 1122 1123 1126 1130 1174 1189 1191 1207 1209 1327 1366 1377 1379 1381 1393 1396 1398 1401 1404 1407 1413 1415 1420 1423 1426 1427 1433 1435 1435 1438 1441 1444 1447 1450 1451 1457 1462 2830 2873 2878 2885 2894 2895 2895 2898 2900 2907 2915 2920 2926 2935 2956 2959 2960 2966 2978 3002 3016 3019 3029 3033 3036 3044 3068 3079 3126", "structure_Å": "Nb1 0.00 0.00 2.45; C2 -1.98 1.63 1.62; H3 -1.52 0.85 1.00; H4 -2.77 1.43 2.35; N5 -1.81 3.03 1.22; C6 -2.19 3.98 2.27; H7 -1.43 3.99 3.07; H8 -3.17 3.72 2.71; H9 -2.26 4.99 1.84; C10 0.54 1.02 5.28; H11 1.55 0.74 4.94; H12 0.55 2.10 5.52; H13 0.33 0.48 6.22; N14 -0.47 0.73 4.27; C15 -1.77 1.15 4.79; H16 -2.60 0.82 4.16; H17 -1.82 2.25 4.90; H18 -1.92 0.72 5.80; C19 -1.13 -3.02 2.36; H20 -0.19 -3.25 1.84; H21 -1.87 -3.80 2.09; H22 -0.98 -3.06 3.45; N23 -1.64 -1.68 1.97; C24 -2.92 -1.48 2.70; H25 -3.62 -2.31 2.48; H26 -3.41 -0.56 2.38; H27 -2.73 -1.46 3.79; C28 1.08 -1.95 4.64; H29 2.00 -1.74 5.22; H30 0.98 -3.04 4.58; H31 0.22 -1.55 5.20; N32 1.16 -1.37 3.31; C33 2.17 -2.08 2.54; H34 3.18 -1.93 2.97; H35 1.98 -3.17 2.51; H36 2.19 -1.73 1.49; C37 1.38 2.96 2.68; H38 2.11 3.69 2.30; H39 1.55 2.84 3.76; H40 0.38 3.34 2.50; N41 1.56 1.65 1.99; C42 2.93 1.17 2.29; H43 3.67 1.95 2.05; H44 3.18 0.29 1.68; H45 3.02 0.91 3.36; Si(s) 0.47 -0.36 -0.56; Si(s) 1.28 1.97 0.12; Si(s) -2.96 2.60 -0.12; Nb(s) -0.52 3.69 -0.71; Si(s) -2.00 -1.65 0.08"}}, "notes": ["Whatever has over nine atoms other than H is in a wider cell than the rest. Each energy is taken against its own cell's clean slab."], "run_times": ["a search for a fragment's poses with the learned potential PET-MAD (161 atoms): 1,810 s on 16 vCPUs (AMD EPYC).", "a search for a step's saddles with the learned potential PET-MAD, 2 runs (161 atoms): 2,905 to 3,983 s each on 16 vCPUs (AMD EPYC).", "rev-vdW-DF2 search for a saddle and its ends in our DFT code, with the learned potential PET-MAD choosing the steps, 2 runs (161 atoms): 4,749 to 16,787 s each on 16 vCPUs (Intel Xeon).", "rev-vdW-DF2 relaxation of a slab in our DFT code (116 atoms): 73 s on 16 vCPUs (AMD EPYC).", "rev-vdW-DF2 single point on a slab in our DFT code, with a search for lower electronic states, 3 runs (116 to 161 atoms): 57 to 589 s each on 16 vCPUs (AMD EPYC).", "r²SCAN+rVV10 single point on a slab in our DFT code, with a search for lower electronic states, 2 runs (116 to 161 atoms): 219 to 458 s each on 16 vCPUs (AMD EPYC, Intel Xeon).", "optB88-vdW single point on a slab in our DFT code, with a search for lower electronic states, 2 runs (116 to 161 atoms): 73 to 222 s each on 16 vCPUs (AMD EPYC).", "RPBE single point on a slab in our DFT code, with a search for lower electronic states, 2 runs (116 to 161 atoms): 41 to 166 s each on 16 vCPUs (AMD EPYC).", "searches for saddles and their ends with a learned potential, and not DFT (161 atoms): 29 s on one shared H100.", "rev-vdW-DF2 force constants of an adsorbate by finite differences in our DFT code, 8 runs (161 atoms): 1,291 to 4,021 s each on 16 vCPUs (AMD EPYC, Intel Xeon)."]}